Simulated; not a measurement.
{"formula": "Y3FeC4", "space_group": "Immm", "property": "relaxed structure and formation energy", "method": {"name": "r²SCAN", "program": "dft", "known_error": "On magnetic metals in our tests, it missed measured formation enthalpies by 0.08 eV per atom and volumes by 2% on average. Its competing phases and elements may have used any of our builds. Put on one zero, their energies agreed within 0.13 meV per atom in nine of ten, but about one magnetic run in fifty ended in another state."}, "notes": ["A learned potential took the relaxation's first steps, and DFT finished it. No distortion of lower symmetry was looked for, except any that an order of spins or orbitals brings, so the crystal may be unstable against one.", "The hull is built from a list of measured and predicted phases of these elements, in the same method. Most of those were relaxed by a learned potential and then loosely by DFT, which in a few left the potential's cell as it was.", "In our tests the cohesive energies of 22 transition metals missed by 0.4 eV per atom on average, and a compound carries its elements' errors in proportion.", "The states at the Fermi level are averaged over about 0.1 eV.", "A label such as Y1 counts that element's sites, in the structure's order.", "The formation energy is relative to hcp Y (ferromagnetic in r²SCAN, unlike the real metal; the moments lower that metal by about 40 meV per Y atom), ferromagnetic bcc Fe and graphite.", "Our list of phases has no other structure of this formula, so none was compared.", "r²SCAN puts the magnetic metals Cr, Fe and Co too low in energy beside many of their compounds, so one that has been made can seem unstable, most of all where that element is among its competing phases. In our tests, the formation energies of CoSb, Co₂P, Zr₂Co, HfCo₂, FeGe, FeSi and Cr₃Si lay about 0.1 to 0.2 eV per atom above measured ones, but those of Pt's alloys with Cr or Fe (CrPt₃, FePt, FePt₃ and Fe₃Pt) lay about as far below.", "r²SCAN can give a metal moments that are too large, or that the real one lacks, and can choose the wrong order."], "values": {"formation_energy_eV_per_atom": -0.295, "energy_above_hull_meV_per_atom": 120, "cohesive_energy_eV_per_atom": 6.23, "band_gap_eV": 0.0, "states_at_fermi_level_per_eV_per_atom": 0.28, "unenhanced_sommerfeld_coefficient_mJ_per_K2_per_mol_of_atoms": 0.66, "density_g_per_cm3": 5.57, "volume_Å3_per_atom": 13.8, "magnetic_order": "antiferromagnetic", "kind_of_order_is_decided_in_this_method": true, "net_moment_μB_per_formula_unit": 0.0, "dimensions_of_bonding": 3, "is_polar": false, "nearest_neighbours_Å": {"C–C": 1.45, "Fe–C": 2.21, "Y–C": 2.56}, "neighbours": {"Y1": "8 C at 2.56 Å, 4 Fe at 2.96 Å and 4 Y at 3.30 Å", "Y2": "6 C (2 at 2.57 and 4 at 2.58 Å), 2 Fe at 3.04 Å and 6 Y (2 at 3.30 and 4 at 3.39 Å)", "Fe": "4 C at 2.21 Å and 8 Y (4 at 2.96 and 4 at 3.04 Å)", "C": "1 C at 1.45 Å, 1 Fe at 2.21 Å (C–C–Fe 135°) and 5 Y (2 at 2.56, 1 at 2.57 and 2 at 2.58 Å)"}, "shortest_distances_of_other_pairs_Å": {"Fe–Fe": 3.77}, "lowest_mixture_of_other_formulas": [{"formula": "Y3C4", "space_group": "P4/mnc", "share_of_atoms": 0.875, "formation_energy_eV_per_atom": -0.475, "structure_is_from": "the Materials Project"}, {"formula": "Fe", "share_of_atoms": 0.125}], "energy_above_that_mixture_meV_per_atom": 120}, "structure": {"cell": {"a": 3.771, "b": 4.562, "c": 12.834}, "sites": [["Y", "2a", 0, 0, 0], ["Y", "4j", 0.5, 0, 0.3141], ["Fe", "2c", 0.5, 0.5, 0], ["C", "8l", 0, 0.3413, 0.3778]], "relaxed_in": "r²SCAN", "before_relaxation": {"source": "a calculated one from the Alexandria database", "space_group": "Immm", "cell": {"a": 3.753, "b": 4.477, "c": 12.945}, "sites": [["Y", "2a", 0, 0, 0], ["Y", "4j", 0.5, 0, 0.3141], ["Fe", "2c", 0.5, 0.5, 0], ["C", "8l", 0, 0.3384, 0.3803]]}}, "notes_on_the_results": {"notes": ["Through its 8 C, Y1 shares faces with 2 Y, edges with 8 Y and 4 Fe, and corners with 8 Y. Through its 6 C, Y2 shares edges with 10 Y and 2 Fe, and corners with 4 Y (Y–C–Y 155°) and 2 Fe. Through its 4 C, Fe shares edges with 8 Y, and corners with 4 Y.", "The relaxed crystal is itself among the listed phases, one built by analogy with a form of Sc₃FeC₄.", "It has no gap, as the valence and conduction bands overlap, by at least 0.52 eV."]}, "run_times": {"relaxation_and_ground_state": ["The learned potential PET-OMat, first guess at the structure, which DFT may not use (8 atoms): 7 s on 4 vCPUs (AMD EPYC).", "r²SCAN single point, 9 runs (8 atoms): from 7 s (405 k-points, light settings) to 22 s (480 k-points, spin-polarised, light settings) on 4 vCPUs (Intel Xeon), summing to 2.2 min.", "r²SCAN single point, 10 runs (spin-polarised): from 7 s (16 atoms, 160 k-points, light settings) to 19 s (16 atoms, 200 k-points, light settings) on 16 vCPUs, summing to 2.3 min.", "r²SCAN relaxation, 2 runs (spin-polarised): 10 s (8 atoms, 392 k-points, 6 steps) and 20 s (16 atoms, 200 k-points, 5 steps) on 16 vCPUs.", "r²SCAN single point with band energies, 3 runs (16 atoms, 441 k-points, spin-polarised): from 34 s (bands at 11 k-points) to 52 s (bands at 282 k-points) on 16 vCPUs (Intel Xeon), summing to 2.2 min.", "Together these used 89 vCPU-minutes."]}}